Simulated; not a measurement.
{"formula": "SrBi2Nb2O9", "space_group": "Cmc2_1", "property": "the gap in a hybrid made for molecules, with unscreened exchange at long range", "method": {"name": "a long-range corrected hybrid, starting from the crystal as relaxed in r²SCAN", "program": "dft", "settings": {"hybrid": "LC-wPBE"}, "run_in": "LC-ωPBE", "as_run": ["The DFT code calculated the crystal as relaxed in r²SCAN, with no atom moved, in LC-ωPBE, which has no exact exchange at short range and 100% at long range, on PBE."], "in_general": "CAM-B3LYP (Yanai et al., 2004) and LC-ωPBE (Vydrov and Scuseria, 2006) lack a crystal's screening. Spin–orbit coupling and zero-point motion are left out. Allowing for those, in our tests CAM-B3LYP's gaps were 1 to 3 eV too wide in semiconductors and main-group oxides, and LC-ωPBE's 4 to 5, reaching 5 and 7 with partly filled d shells. CAM-B3LYP was within about 1 eV in alkali halides and alkaline-earth fluorides. The DFT code gives the levels and the moments. Our own scripts find the band edges, taking levels between the k-mesh's points from a like hybrid of shorter range.", "caveats": ["Spin–orbit coupling, which is left out, may narrow this gap. In our tests on 266 insulators with bismuth, pooled over methods from PBE and r²SCAN to hybrids and G₀W₀, it took 0.45 eV off the gap in the median, and up to 1.7."]}, "notes": ["The DFT code calculated the crystal as relaxed in r²SCAN, with no atom moved, in LC-ωPBE, which has no exact exchange at short range and 100% at long range, on PBE."], "structure": {"cell": {"a": 24.981, "b": 5.573, "c": 5.591}, "sites": [["Sr", "4a", 0, 0.25, 0], ["Bi", "8b", 0.1998, 0.2188, 0.078], ["Nb", "8b", 0.0835, 0.2504, 0.4966], ["O", "4a", 0, 0.297, 0.4636], ["O", "8b", 0.0675, 0.0188, 0.7378], ["O", "8b", 0.0847, 0.4754, 0.1987], ["O", "8b", 0.1567, 0.1833, 0.4613], ["O", "8b", 0.2501, 0.479, 0.2829]], "relaxed_in": "r²SCAN", "starting_structure": "a calculated one from the Materials Project"}, "values": {"band_gap_by_LC-ωPBE_in_eV": 8.73}, "notes_on_the_results": {"notes": ["Band gap (LC-ωPBE): 8.73 eV, direct, at Γ. The valence bands are as high at a point near k = (0, 0.33, 0.33), to within 0.01 eV. Spin–orbit coupling, which is left out, may narrow this gap. In our tests on 266 insulators with bismuth, pooled over methods from PBE and r²SCAN to hybrids and G₀W₀, it took 0.45 eV off the gap in the median, and up to 1.7. r²SCAN's own gap is 2.82 eV, and direct, at the zone-boundary point k = (1, 0, 0). Here k is in the reciprocal axes of the conventional cell."]}, "run_times": {"this_calculation": ["LC-ωPBE single point (28 atoms, 36 k-points): 2.6 min on 16 vCPUs (AMD EPYC).", "The DFT code, double-range-separated hybrid single point with band energies, 2 runs (28 atoms, 36 k-points): 3.8 min (bands at 1 k-point) and 5.7 min (bands at 3 k-points) on 16 vCPUs.", "Together these used 3.2 vCPU-hours."]}}